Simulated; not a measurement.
{"formula": "Mn3W(PO4)6", "space_group": "R3", "property": "band gap", "method": {"name": "HSE06, without phonons or spin–orbit coupling, but for the values that name the coupling", "program": "dft", "known_error": "In our tests on 44 magnetic insulators of 3d metals, HSE06 missed the measured gap, mostly an edge of absorption, by 0.7 eV on average, and was usually too wide."}, "notes": ["The least direct gap is taken within one spin.", "HSE06's band edges were sought on its k-mesh, at points where the ground state's bands lie at or near their edges, and where its own levels pointed to a narrower gap. So a place that symmetry doesn't fix is usually taken from those bands, and is only rough.", "Excitations within a partly filled d shell can absorb light far below this gap.", "That is with the moments along c, and is only an estimate, since a magnet's band edges may be other states in the two methods.", "Coordinates of k are in the reciprocal axes of the conventional cell.", "The remaining notes are on the crystal's structure and ground state.", "r²SCAN+U can choose the wrong magnetic order, or give one to a crystal that really has none."], "values": {"band_gap_eV": 3.22, "gap_type": "indirect, but nearly direct", "valence_top_at": "near k = (0.25, 0.25, 0)", "conduction_bottom_at": "zone-boundary point k = (0, 0.5, 1)", "least_direct_gap_eV": 3.23, "least_direct_gap_at": "near k = (0.32, −0.28, 0.48)", "band_gap_with_spin_orbit_eV": 3.22, "sizes_of_the_largest_moments_within_atomic_spheres_μB": {"Mn": 2.62}}, "structure": {"cell": {"a": 8.169, "c": 21.619}, "sites": [["Mn", "3a", 0, 0, 0], ["Mn", "3a", 0, 0, 0.2124], ["Mn", "3a", 0, 0, 0.5078], ["W", "3a", 0, 0, 0.7193], ["P", "9b", 0.0037, 0.291, 0.6057], ["P", "9b", 0.0099, 0.7302, 0.1107], ["O", "9b", 0.0125, 0.817, 0.0485], ["O", "9b", 0.0267, 0.1933, 0.947], ["O", "9b", 0.0845, 0.2202, 0.2617], ["O", "9b", 0.0854, 0.218, 0.556], ["O", "9b", 0.1468, 0.4766, 0.3342], ["O", "9b", 0.1527, 0.6815, 0.436], ["O", "9b", 0.1999, 0.7469, 0.8292], ["O", "9b", 0.2034, 0.7558, 0.1234]], "relaxed_in": "r²SCAN+U (U = 1.7 eV on Mn and 3 eV on W)", "starting_structure": "a calculated one from the Alexandria database"}, "ground_state": {"method": "r²SCAN+U", "program": "dft", "energy_above_hull_meV_per_atom": 10, "band_gap_eV": 2.05, "band_gap_with_spin_orbit_eV": 2.05, "magnetic_order": "ferrimagnetic"}, "notes_on_the_results": {"notes": ["Both edges belong to the majority spin.", "Spin–orbit coupling doesn't change the gap in r²SCAN+U on this structure, and so is taken not to change HSE06's."]}, "run_times": {"this_property": ["HSE06 single point with band energies (34 atoms, 16 k-points, bands at 4 k-points, spin-polarised): 1.8 min on 16 vCPUs (AMD EPYC)."]}}